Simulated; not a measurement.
{"what": "Modifying a surface, as before an etch: added I, on bare Ge(100), with buckled dimers (p(2×2))", "coverage": "10 I atoms in the cell, which is 7.8 per nm², or 5/4 for each (1×1) cell of the unreconstructed face", "series": "The coverage changes, through 2, 4, 6, 8, 10, 12 and 16 in the cell.", "method": "Plane-wave PAW DFT in our DFT code, with a smooth cutoff centred on 570 eV, a Γ-centred 3×3 mesh, a dipole correction, and Gaussian smearing of 0.02 eV, extrapolated to zero. Slabs and gases were relaxed in r²SCAN+rVV10. RPBE, rev-vdW-DF2 and HSE06 are single points on the r²SCAN+rVV10 structures and lattice, and of those only rev-vdW-DF2 has dispersion. The cell keeps the untreated lattice, so a modified layer can be strained. Energies have no zero-point, thermal or spin–orbit terms, and none is a barrier. Each slab's energy had a search for lower electronic states, spin-polarised ones included (a lighter one in HSE06). Each gas is the lowest of a few shapes, in each functional's own lowest spin, which needn't be the measured ground state.", "starting_surface": "Ge₅₆H₁₆, over 128.0 Å². The slab was cut from the bulk crystal, with 7 atomic layers and an H-capped back. The lowest 2 layers and their H are held. The p(2×2) buckling stands in for the real face's closely related c(4×2).", "search": "Basin hopping with short anneals, on the learned potentials PET-MAD-XS and PET-MAD-S (1.6), which have no spin, tried 7,093 structures, with the added atoms on the surface, in its bonds and beneath it. From the lowest, 200 more were tried on another learned potential. In at least one round the lowest there didn't count, as part of its layer had come off or stood too high. The lowest structures on like materials and with other added elements were also tried here, first on a learned potential. The surface's own atoms could move, but none was added or lost. A structure didn't count if a molecule had come off, if two like added atoms had bonded, if one lay among the held atoms, or if it stood over 6 Å above the starting top. DFT calculated 20 of them and relaxed 11, with PET-MAD-S choosing the optimiser's steps. The lowest in this cell needn't be the real surface's form, nor one that it can reach.", "known_errors": "This kind's check against measurements passed for structures, and missed for energies and levels. In r²SCAN+rVV10, 25 bond lengths of adatoms on metals, Si and Ge were off by a mean 1.3% (0.03 Å), and the commonest site was right in all 30 layers, though for I on Ni(100) the lowest structure was a rebuilt one, and not the measured overlayer. It overbound H, O, Cl and I on metals by a mean 12% of the bond to the free atom (0.41 eV in 14 cases, against a mark of 8%), and by 28% in the four with a halogen. On those 14, rev-vdW-DF2 erred by 12% and RPBE by 5%. They take the lowest calculated coverage, which can be below the measured one. In r²SCAN+rVV10, eight changes of a work function, ionisation energy or electron affinity were off by a mean 38% (0.51 eV, against a mark of 25%), and 11 of 12 measured signs were right. The largest error was 87% (2.6 eV), for O on diamond, where the search found a rebuilt layer that the real surface needn't have. No binding energy was checked on a semiconductor. Against nine measured enthalpies of reactions among main-group gases, the bare electronic energies were off by a mean 2% (0.16 eV) in r²SCAN+rVV10, 8% in RPBE, 5% in rev-vdW-DF2 and 2% in HSE06. Against four of tungsten's fluorides, which also lack spin–orbit coupling, r²SCAN+rVV10 overbound by a mean 7% (0.9 eV). Removal energies haven't been checked against measurements, and aren't etch rates. They can jump by several eV between coverages, with how well the hole heals. Of about 1,600 whose remaining atoms another calculation also reached, a fifth were over 10% lower with the rest in its lowest known form. RPBE's removal energies can be far below the others'. In one test each on Si, TiN and HfO₂, relaxing the slabs in RPBE at its own volume raised them by 1, 5 and 19% (up to 0.65 eV), which closed under a fifth of that difference. A second search, twice as hard and from another seed, ended over 0.05 eV a cell above or below the first in 3 of 78 plain overlayers, and in 33 of 76 rebuilt layers. Those 33 differed by a median 3% of the mean reaction energy (0.04 eV), and four by over 10%. On the same structures and one k-point, VASP differed from our DFT code by a mean 0.7% in both 173 reaction energies (0.01 eV) and 100 removal energies (0.03 eV). Lower structures can still have been missed. A rebuilt layer's shift of levels depends on the structure that its search ended in, which all the methods share. In 76 such layers a second search moved it by a mean 22% (0.24 eV) in r²SCAN+rVV10, and by up to 2 eV, with a change of sign. It moved 78 plain overlayers' shifts by a mean 4%, and seven of those by 0.05 to 0.5 eV.", "lowest_structure_in_r²SCAN+rVV10": "Back bonds broken in the cell: 6. Added atoms that lie beneath a neighbour: 0. Atoms other than H, N, O, S and halogens that lie over 1.2 Å from the starting places that they best match: 3 Ge (up to 4.6 Å; 2 lifted by over 1.5 Å, and at most 2.2). New bonds among the surface's own atoms: 3 Ge–Ge.", "reaction_energies_eV (negative is downhill)": [{"reaction": "1/2 I₂(g) → I(surface)", "mean_from_the_starting_surface": {"r²SCAN+rVV10": -1.29, "RPBE": -0.73, "rev-vdW-DF2": -1.16, "HSE06": -1.01}, "methods_on_its_sign": "they agree", "mean_from_8_to_10_in_the_cell": {"r²SCAN+rVV10": -0.04, "RPBE": 0.21, "rev-vdW-DF2": -0.31, "HSE06": 0.28}}, {"reaction": "I(g) → I(surface)", "mean_from_the_starting_surface": {"r²SCAN+rVV10": -2.33, "RPBE": -1.72, "rev-vdW-DF2": -2.27, "HSE06": -2.04}, "methods_on_its_sign": "they agree"}, {"reaction": "HI(g) → I(surface) + 1/2 H₂(g)", "mean_from_the_starting_surface": {"r²SCAN+rVV10": -1.24, "RPBE": -0.69, "rev-vdW-DF2": -1.15, "HSE06": -0.93}, "methods_on_its_sign": "they agree"}], "taking_off_an_atom": {"about": "The energy to take one atom of the surface into the gas, alone or with ligands from within 5 Å. PET-MAD-S ranked up to 12 unlike atoms that have enough within that reach, mostly with only their own and the nearest others, and DFT relaxed what the easiest of those left behind. That had no further search, so each value is an upper bound on its reaction's energy in this cell. A lone atom was taken from a modified site. Bonds and moves are net changes, since a like atom can drop into the hole. Only these products were tried.", "from_this_surface": [{"leaves_as": "GeI₃(g)", "its_unpaired_electrons_in_r²SCAN+rVV10": 1, "energy_eV": {"r²SCAN+rVV10": 1.9, "RPBE": -0.49, "rev-vdW-DF2": 1.55, "HSE06": 0.89}, "methods_on_the_sign": "they disagree, though the two with dispersion agree", "bonds_cut": {"Ge–Ge": 2, "Ge–I": 2}, "net_bonds_gained_by_the_rest": {"Ge–Ge": 1, "Ge–I": 1}, "its_ligands": "It had 2 of its 3 ligands, and took 1 from other atoms.", "atoms_tried": 10, "largest_move_of_the_rest_Å": 2.46, "doubts": ["Some of these results are doubtful; see the notes after them."], "with_the_rest_in_its_lowest_known_form": {"about": "Another calculation reached a lower structure of the remaining atoms, from another starting surface on the same held atoms. Getting there from this one may take several hops, which weren't calculated.", "energy_eV": {"r²SCAN+rVV10": 1.68, "RPBE": -0.13, "rev-vdW-DF2": 1.61, "HSE06": 0.87}, "doubts": ["Some of these results are doubtful; see the notes after them."], "notes_on_the_results": {"doubts": ["It has little or no gap in r²SCAN+rVV10, and the mesh was chosen for a slab with one."]}}, "notes_on_the_results": {"doubts": ["It has little or no gap in r²SCAN+rVV10, and the mesh was chosen for a slab with one."]}}, {"leaves_as": "GeI₂(g)", "its_unpaired_electrons_in_r²SCAN+rVV10": 0, "energy_eV": {"r²SCAN+rVV10": 0.99, "RPBE": -0.43, "rev-vdW-DF2": 0.72, "HSE06": 0.29}, "methods_on_the_sign": "they disagree, though the two with dispersion agree", "bonds_cut": {"Ge–Ge": 1, "Ge–I": 1}, "net_bonds_gained_by_the_rest": {"Ge–I": 1}, "its_ligands": "It had 2 of its 2 ligands already.", "atoms_tried": 11, "largest_move_of_the_rest_Å": 2.21}, {"leaves_as": "GeI₄(g)", "its_unpaired_electrons_in_r²SCAN+rVV10": 0, "energy_eV": {"r²SCAN+rVV10": 2.12, "RPBE": -0.03, "rev-vdW-DF2": 1.75, "HSE06": 1.08}, "methods_on_the_sign": "too near zero to tell", "bonds_cut": {"Ge–Ge": 1, "Ge–I": 1}, "net_bonds_gained_by_the_rest": {"Ge–I": 1}, "its_ligands": "It had 3 of its 4 ligands, and took 1 from other atoms.", "atoms_tried": 8, "largest_move_of_the_rest_Å": 0.85, "with_the_rest_in_its_lowest_known_form": {"about": "Another calculation reached a lower structure of the remaining atoms, from another starting surface on the same held atoms. Getting there from this one may take several hops, which weren't calculated.", "energy_eV": {"r²SCAN+rVV10": 1.65, "RPBE": -0.65, "rev-vdW-DF2": 1.55, "HSE06": 0.45}}}], "from_the_starting_surface": [{"leaves_as": "Ge(g)", "its_unpaired_electrons_in_r²SCAN+rVV10": 2, "energy_eV": {"r²SCAN+rVV10": 5.17, "RPBE": 4.04, "rev-vdW-DF2": 4.58, "HSE06": 4.93}, "methods_on_the_sign": "they agree", "bonds_cut": {"Ge–Ge": 3}, "atoms_tried": 4, "largest_move_of_the_rest_Å": 0.74}]}, "the_modified_layer": {"about": "All in r²SCAN+rVV10, as means over each group. For the surface's own atoms, two numbers are the values before and after the modification. Bonds are judged by distance. A back bond joins two of the starting surface's atoms, other than H and terminal groups, and counts as broken once it's 25% longer or another atom has gone into it. ICOHP (more negative for a stronger covalent bond, and not a bond energy) and the bond order ICOBI come from our DFT code's own, still provisional projection, and compare only between bonds of the same elements. Bader's charges are left out where their basins are in doubt. Löwdin's depend on the projection, and show only trends.", "added_atoms": [{"atoms": "8 I, bonded to 1 Ge", "height_over_those_Å": 1.56, "Bader_charge_e": -0.3, "Löwdin_charge_e": -0.06, "I–Ge": {"length_Å": 2.551, "ICOHP_eV": -4.82, "ICOBI": 0.91}}, {"atoms": "2 I, bonded to 2 Ge", "height_over_those_Å": 1.48, "Bader_charge_e": -0.23, "Löwdin_charge_e": 0.18, "I–Ge": {"length_Å": 2.705, "range_Å": [2.66, 2.74], "ICOHP_eV": -3.43, "ICOBI": 0.69}}], "lowest_and_highest_added_atom_over_the_starting_top_Å": [-0.25, 3.41], "mean_distance_to_the_nearest_like_added_atom_Å": {"I": 3.85}, "the_surface's_atoms": [{"atoms": "7 Ge, bonded to 1 I of the added atoms", "rise_Å": 0.02, "Bader_charge_e": [-0.01, 0.19], "change_of_Löwdin_charge_e": 0.05, "back_bonds_an_atom": {"before": 3.6, "kept": 2.9, "broken": 0.7, "new": {"Ge": 0.1}}, "kept_back_bonds": {"to": "Ge", "length_Å": [2.486, 2.484], "ICOHP_eV": [-4.9, -4.95], "ICOBI": [0.873, 0.853]}}, {"atoms": "1 lifted Ge, bonded to 2 I of the added atoms", "rise_Å": 2.04, "Bader_charge_e": [0.03, 0.47], "change_of_Löwdin_charge_e": 0.01, "back_bonds_an_atom": {"before": 3.0, "kept": 0.0, "broken": 3.0, "new": {"Ge": 2.0}}}, {"atoms": "1 lifted Ge, bonded to 3 I of the added atoms", "rise_Å": 2.19, "Bader_charge_e": [0.1, 0.7], "change_of_Löwdin_charge_e": 0.37, "back_bonds_an_atom": {"before": 3.0, "kept": 0.0, "broken": 3.0, "new": {"Ge": 1.0}}}], "broken_back_bonds_in_the_cell": 6}, "levels_eV": {"about": "The edges are the highest filled and lowest empty levels on the mesh, from the vacuum over the top face. The whole slab's are often states of its untreated back, so the upper half's take only levels with a third or more of their weight above about the starting slab's middle, and can jump by 1 eV or more as a level crosses that share. They are a thin slab's, which may be surface states, and aren't the bulk's ionisation energy or electron affinity.", "edges": {"r²SCAN+rVV10": {"before": {"whole_slab": [-4.97, -4.65], "upper_half": [-4.97, -4.65]}, "after": {"whole_slab": [-5.77, -4.87], "upper_half": [-5.77, -4.87]}}, "HSE06": {"before": {"whole_slab": [-5.07, -4.41], "upper_half": [-5.07, -4.41]}, "after": {"whole_slab": [-5.95, -4.72], "upper_half": [-5.95, -4.72]}}}, "rise_of_the_vacuum_level_over_the_held_atoms'_potential": {"r²SCAN+rVV10": 0.89, "RPBE": 0.9, "rev-vdW-DF2": 0.91, "HSE06": 1.02}}, "other_structures": {"others_that_r²SCAN+rVV10_relaxed_to_within_0.01_to_0.2_eV_a_cell": 2}, "structure": {"about": "Relaxed in r²SCAN+rVV10, in Cartesian Å, and without its 48 deepest atoms.", "cell": [[11.313, 0.0, 0.0], [0.0, 11.313, 0.0], [0.0, 0.0, 29.0]], "added": ["I 2.29 10.76 15.09", "I 10.24 1.85 15.04", "I 5.97 3.23 14.81", "I 10.01 9.20 14.65", "I 8.83 5.73 14.18", "I 6.01 10.91 13.46", "I 2.32 3.04 13.43", "I 4.63 6.88 13.14", "I 8.43 8.49 11.45", "I 0.09 5.65 11.42"], "others": ["Ge 0.09 11.20 13.87", "Ge 7.43 4.00 12.88", "Ge 2.41 8.91 11.82", "Ge 8.88 2.33 11.72", "Ge 5.90 5.40 11.50", "Ge 0.60 10.78 11.42", "Ge 3.36 2.28 11.25", "Ge 5.18 0.46 11.22", "Ge 4.02 9.89 10.09", "Ge 7.10 1.56 10.09", "Ge 4.31 4.20 10.03", "Ge 9.71 4.02 10.03", "Ge 1.45 1.33 10.01", "Ge 1.62 7.37 9.97", "Ge 10.04 10.05 9.94", "Ge 6.95 6.93 9.88", "Ge 2.86 5.68 8.66", "Ge 5.55 8.55 8.66", "Ge 0.02 2.81 8.65", "Ge 8.41 0.06 8.64", "Ge 8.52 5.61 8.56", "Ge 5.71 2.86 8.54", "Ge 11.30 8.48 8.52", "Ge 2.81 11.29 8.49"]}, "run_times": ["r²SCAN+rVV10 relaxation of the starting surface in our DFT code, with other functionals' single points (72 atoms): 644 s on 16 vCPUs (AMD EPYC).", "r²SCAN+rVV10 relaxations of a gas in our DFT code, with other functionals' single points, 8 runs (1 to 5 atoms): 29 to 756 s each on 8 vCPUs (AMD EPYC).", "r²SCAN+rVV10 relaxations with the treatment undone, in our DFT code (72 atoms): 373 s on 16 vCPUs (Intel Xeon 6975P-C).", "r²SCAN+rVV10 relaxations of the surfaces that products leave behind, in our DFT code, with other functionals' single points, 3 runs (71 to 78 atoms): 2,707 to 9,311 s each on 16 vCPUs (AMD EPYC, Intel Xeon).", "HSE06 single points in our DFT code, from r²SCAN+rVV10's states (71 atoms): 132 s on one H200.", "basin hopping on the learned potentials PET-MAD-XS and PET-MAD-S (1.6), 2 runs (82 atoms): 1,394 to 1,591 s each on 16 vCPUs (AMD EPYC, Intel Xeon).", "random changes to structures, with no calculation: 6 s on 4 vCPUs (AMD EPYC).", "relaxations with a learned potential, and not DFT, 3 runs (82 atoms): 1 to 19 s each on one shared H100.", "r²SCAN+rVV10 relaxations of a coverage's candidates in our DFT code, with other functionals' single points (82 atoms): 3,388 s on 16 vCPUs (AMD EPYC).", "HSE06 single points in our DFT code, from r²SCAN+rVV10's states, 2 runs (78 to 82 atoms): 76 to 181 s each on one H100."]}